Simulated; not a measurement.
{"formula": "Ba2YF7", "space_group": "C2/c", "property": "electric field gradients and quadrupole couplings", "method": {"name": "r²SCAN", "program": "dft", "known_error": "In our tests on 74 crystals, 83 quadrupole couplings of various elements lay typically 10% from the measured ones, and within 25% four times in five, though small ones can be far off."}, "notes": ["The gradients are for atoms at rest. Vzz is the tensor's principal value of largest size. A coupling is the size of eQVzz/h, for the isotope's tabulated quadrupole moment Q (Stone, IAEA, INDC(NDS)-0833, 2021). A site's number counts its element's sites in the structure's order.", "The remaining notes are on the crystal's structure and ground state.", "The gap of a halide in r²SCAN is typically 25 to 35% too narrow, by our tests."], "caution": "Some of these results are doubtful; see the notes after them.", "structure": {"cell": {"a": 13.619, "b": 6.728, "c": 8.099, "beta": 125.43}, "sites": [["Ba", "8f", 0.1785, 0.0061, 0.2579], ["Y", "4e", 0, 0.5134, 0.25], ["F", "4e", 0, 0.8635, 0.25], ["F", "8f", 0.0822, 0.3618, 0.0748], ["F", "8f", 0.126, 0.2586, 0.4549], ["F", "8f", 0.1868, 0.3832, 0.8621]], "relaxed_in": "r²SCAN", "starting_structure": "a calculated one from the Materials Project"}, "values": {"sites": {"Ba": {"Vzz_1e21_V_per_m2": -8.43, "asymmetry": 0.84, "Vzz_axis": "at 20° to its shortest bond (to F)", "isotope": "137Ba", "quadrupole_coupling_size_MHz": 48.1, "highest_NQR_line_MHz": 26.8}, "Y": {"Vzz_1e21_V_per_m2": -4.54, "asymmetry": 0.58}, "F1": {"Vzz_1e21_V_per_m2": 1.96, "asymmetry": 0.35}, "F2": {"Vzz_1e21_V_per_m2": -3.1, "asymmetry": 0.73}, "F3": {"Vzz_1e21_V_per_m2": 2.83, "asymmetry": 0.7}, "F4": {"Vzz_1e21_V_per_m2": -3.73, "asymmetry": 0.53}}}, "ground_state": {"method": "r²SCAN", "program": "dft", "energy_above_hull_meV_per_atom": 39, "magnetic_order": "none"}, "notes_on_the_results": {"notes": ["Where the asymmetry is near 1, Vzz's sign and axis say little.", "The remaining notes are on the crystal's structure and ground state.", "Another structure of this formula, one from the Materials Project in space group P2_1/c, lies 21 meV per atom below the crystal."]}, "run_times": {"this_property": ["r²SCAN single point with electric field gradients (20 atoms, 135 k-points): 8 s on 16 vCPUs (AMD EPYC)."]}}